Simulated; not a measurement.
{"formula": "ZnInGaO4", "space_group": "R3m", "property": "a dopant's or impurity's charge states, levels and formation energy", "of": {"defect": "Sn on Zn's site"}, "series": ["Guests on Zn's site in ZnInGaO4 (R3m)", "Sn on Zn's site in different crystals"], "results": {"r²SCAN": {"method": {"name": "r²SCAN supercell at one k-point, searched from several starting structures in PBEsol, corrected for its size, and set against HSE06's band edges, with the energies of the states that are stable or nearly so from a larger supercell of 175 atoms", "program": "VASP 6.6.1 for the supercells and the alignment of the band edges, and our DFT code for the host's permittivities, gap in HSE06 and competing phases, with our own scripts for the search, the relaxations and the size correction", "known_error": "As it's run here, against 16 measured levels of s and p elements on a site (12 in Si or Ge), this method was 0.09 eV off on average, or 7% of the gap (34% at worst), where guessing mid-gap is 31% off. That passed our mark. It gave no value for 2 more. The tests of the method as it's run here weren't blind: the calculation, and our rules for which values count, were refined after results on those cases had been seen, though nothing was fitted to them. Formation energies were checked only for 8 interstitial 3d metals in Si, and were 0.43 eV (16%) from measured ones on average, and mostly too low.", "formation_energies": "They are VASP's, all lowered by 0.14 eV, which is our DFT code's difference from it on single points at a charge of +2, each with its own elements. That is because VASP's PAW files here are lighter."}, "values": {"host_band_gap_in_HSE06_eV": 3.03, "stable_charges": [2, 1, 0], "further_charges_may_be_stable": true, "transition_levels": [{"charges": "+2/+1", "rests_on": "a hydrogen-like model with r²SCAN's band mass", "above_valence_band_eV": 2.92, "below_conduction_band_eV": 0.11, "kind": "shallow donor"}, {"charges": "+1/0", "rests_on": "a hydrogen-like model with r²SCAN's band mass", "above_valence_band_eV": 3.0, "below_conduction_band_eV": 0.03, "kind": "shallow donor"}], "formation_energy_with_fermi_level_at_valence_band_top_eV": {"+2": -4.86, "+1": -1.94, "0": 1.06}, "formation_energy_with_fermi_level_in_mid_gap_eV": -1.83, "growth_for_these_energies": {"favours_the_defect": "most", "chemical_potentials_from_elements_at_0_K_eV": {"Sn": 0.0, "Zn": -0.48}, "in_equilibrium_with": ["the phases into which the crystal would decompose, in its place", "elemental Sn", "solid ZnO from the Materials Project", "solid SnO₂ from the Materials Project"]}}, "bader_charges": {"method": "Bader's partition of r²SCAN's density in our DFT code, on VASP's structures and spins, in units of e. They are usually much smaller than formal charges.", "by_the_cell's_charge": {"+2": {"guest": 2.47, "atom_that_it_replaces": 1.32, "nearest_neighbours": [{"element": "O", "count": 5, "mean_charge": -1.3, "in_the_perfect_crystal": -1.31}]}}}, "second_code": {"method": "Our DFT code repeated the stable states in r²SCAN as single points on VASP's structures and spins, with its own PAW files and its own energies of the elements. It then searched each for a lower electronic state, with the spin free and the atoms held. The structures, the band edges, any change in a larger supercell and any hydrogen-like estimate are taken from the first calculation, so those aren't checked.", "formation_energy_from_the_elements_in_mid_gap": {"VASP_eV": -1.21, "dft_eV": -1.35, "difference_as_percent": -11.6}, "search_by_charge": {"+2": "It found no state more than 0.05 eV lower."}}}, "HSE06": {"method": {"name": "HSE06 supercell at one k-point, with the atoms relaxed from where r²SCAN left them after a search in PBEsol, and corrected for its size, with r²SCAN's changes of energy in a larger supercell of 175 atoms", "program": "Our DFT code, after the semilocal runs in VASP 6.6.1, with our own scripts for the search, the relaxations and the size correction", "known_error": "As it's run here, against 18 measured levels of s and p elements on a site (13 in Si or Ge), this method was 0.08 eV off on average, or 9% of the gap (36% at worst), and mostly too high, where guessing mid-gap is 32% off. That passed our mark. The tests of the method as it's run here weren't blind: the calculation, and our rules for which values count, were refined after results on those cases had been seen, though nothing was fitted to them."}, "values": {"host_band_gap_eV": 3.06, "stable_charges": [2, 1, 0], "further_charges_may_be_stable": true, "transition_levels": [{"charges": "+2/+1", "rests_on": "a hydrogen-like model with r²SCAN's band mass", "above_valence_band_eV": 2.95, "below_conduction_band_eV": 0.11, "kind": "shallow donor"}, {"charges": "+1/0", "rests_on": "a hydrogen-like model with r²SCAN's band mass", "above_valence_band_eV": 3.03, "below_conduction_band_eV": 0.03, "kind": "shallow donor"}]}}, "DD-RSH-CAM": {"method": {"name": "DD-RSH-CAM supercell at one k-point, with the atoms relaxed from where r²SCAN left them after a search in PBEsol, and corrected for its size, with r²SCAN's changes of energy in a larger supercell of 175 atoms", "program": "Our DFT code, after the semilocal runs in VASP 6.6.1, with our own scripts for the search, the relaxations and the size correction", "known_error": "As it's run here, against 16 measured levels of s and p elements on a site (13 in Si or Ge), this method was 0.10 eV off on average, or 10% of the gap (42% at worst), and mostly too high, where guessing mid-gap is 31% off. That passed our mark. It gave no value for 2 more. The tests of the method as it's run here weren't blind: the calculation, and our rules for which values count, were refined after results on those cases had been seen, though nothing was fitted to them."}, "values": {"stable_charges": null, "transition_levels": null}}}, "agreement": "The functionals r²SCAN and HSE06 agree that this defect can turn positive (a donor level), and that it is stable at a charge of +2, +1 and 0. A level counts here however deep it is, and needn't dope the crystal. Further charges may be stable in each. The defect has no settled list of charges in DD-RSH-CAM. Of the levels that can be compared, (+2/+1) differs most: r²SCAN and HSE06 make it shallow by the same hydrogen-like model, and differ by under 1% of the gap. Levels that aren't settled in DD-RSH-CAM are left out of this comparison, and may differ more. These results aren't independent: the hybrids start from r²SCAN's structures and spins, or from each other's, and try no other charge, and r²SCAN takes HSE06's band edges.", "formation_energy_from_the_elements_in_mid_gap": {"about": "The guest comes from its element at 0 K, and any atom that it replaces returns to its own, so no compound limits their chemical potentials. The Fermi level is in the middle of HSE06's gap, and each method has its own lowest charge there. The elements have r²SCAN's structures and magnetic orders in each method, but for weak moments and moves worth under 0.05 eV, and any change that r²SCAN found in a larger supercell is added in each. Unless it's noted otherwise, the r²SCAN and rev-vdW-DF2 values are VASP's, shifted by our DFT code's difference from it on single points in r²SCAN. The HSE06 value comes from the same code and supercells as its levels, with no dispersion forces. The rev-vdW-DF2 value comes from single points in VASP on r²SCAN's structures and spins, at each charge within 0.5 eV of the lowest in r²SCAN. HSE06's and rev-vdW-DF2's formation energies haven't been checked against measurements.", "r²SCAN": {"program": "VASP, shifted towards our DFT code", "charge": 2, "energy_eV": -1.35}, "HSE06": {"program": "our DFT code", "charge": 2, "energy_eV": -1.23, "by_charge_with_fermi_level_at_valence_band_top_eV": {"+2": -4.28}}, "rev-vdW-DF2": {"program": "VASP, shifted towards our DFT code", "charge": 2, "energy_eV": -1.3}, "agreement": {"on_the_sign": "they agree", "spread_eV": 0.12, "spread_as_percent_of_the_mean_size": 9}}, "explaining_quantities": {"about": "These are for the first supercell, and the charges that came out stable, except those whose energy is only an estimate. Each functional relaxes from the last one's structure, and stops once it's predicted to gain under 8 meV more (16 in r²SCAN, after its first step), so distances may be a few hundredths of an Å off its own minimum, or still the last one's. One k-point can split bonds that should be equal, by as much as 6% for a soft centre in a narrow gap, and so a splitting of that size doesn't show a real distortion. A guest's move off its site may be false too. Orbitals are Kohn–Sham ones at the supercell's one k-point, which misses the band edges, and count from that functional's own valence-band top with no correction for the cell's charge, so they aren't transition levels. The nearest atoms needn't all be bonded.", "host_band_edges_on_r²SCAN's_structure_with_the_mean_potentials_aligned": {"r²SCAN": {"valence_band_top_eV": 0.0, "conduction_band_bottom_eV": 1.76}, "HSE06": {"valence_band_top_eV": -0.96, "conduction_band_bottom_eV": 2.07}}, "host_static_permittivity_in_r²SCAN_principal_values": [9.4, 9.4, 13.0], "r²SCAN": {"moments_and_shares": "within VASP's atomic spheres", "nearest_atoms_of_the_replaced_atom_Å": {"O": [1.97, 1.99, 1.99, 1.99]}, "by_charge": {"+2": {"nearest_atoms_Å": {"O": [1.98, 1.98, 1.98, 1.99, 2.26]}, "guest_off_its_site_Å": 0.08, "largest_move_of_a_host_atom_Å": 0.18, "the_cell's_moment_μB": 0, "highest_filled_orbital": {"eV": -0.31, "percent_on_the_guest": 0}, "lowest_empty_orbital": {"eV": 2.43, "percent_on_the_guest": 6}}}}, "HSE06": {"moments_and_shares": "Hirshfeld's and Voronoi's, in our DFT code", "nearest_atoms_of_the_replaced_atom_Å": {"O": [1.98, 2.0, 2.0, 2.0]}, "by_charge": {"+2": {"nearest_atoms_Å": {"O": [1.97, 1.97, 1.97, 1.98, 2.26]}, "guest_off_its_site_Å": 0.08, "largest_move_of_a_host_atom_Å": 0.18, "the_cell's_moment_μB": 0, "highest_filled_orbital": {"eV": -0.29, "percent_on_the_guest": 0}, "lowest_empty_orbital": {"eV": 3.75, "percent_on_the_guest": 5}}}}, "DD-RSH-CAM": {"moments_and_shares": "Hirshfeld's and Voronoi's, in our DFT code", "nearest_atoms_of_the_replaced_atom_Å": {"O": [1.99, 2.0, 2.0, 2.0]}, "by_charge": {"+2": {"is_settled": false, "nearest_atoms_Å": {"O": [1.96, 1.96, 1.96, 1.98, 2.26]}, "guest_off_its_site_Å": 0.08, "largest_move_of_a_host_atom_Å": 0.18, "the_cell's_moment_μB": 0, "highest_filled_orbital": {"eV": -0.2, "percent_on_the_guest": 0}, "lowest_empty_orbital": {"eV": 5.22, "percent_on_the_guest": 4}}, "+1": {"is_settled": false, "nearest_atoms_Å": {"O": [1.97, 1.97, 1.97, 1.99, 2.28]}, "guest_off_its_site_Å": 0.07, "largest_move_of_a_host_atom_Å": 0.17, "the_cell's_moment_μB": 1, "moment_on_the_guest_μB": 0.08, "highest_filled_orbital": {"eV": 4.16, "percent_on_the_guest": 6}, "lowest_empty_orbital": {"eV": 5.21, "percent_on_the_guest": 5}}}}}, "structure": {"host": {"relaxed_in": "r²SCAN", "relaxed_by": "our DFT code", "cell": {"a": 3.311, "c": 25.765}, "sites": [["Zn", "3a", 0, 0, 0], ["In", "3a", 0, 0, 0.2157], ["Ga", "3a", 0, 0, 0.4317], ["O", "3a", 0, 0, 0.0977], ["O", "3a", 0, 0, 0.3553], ["O", "3a", 0, 0, 0.5074], ["O", "3a", 0, 0, 0.9235]], "starting_structure": "a calculated one from the Materials Project"}, "defect_in_r²SCAN": {"supercell_vectors_Å": [[-4.966, -8.601, 0.0], [4.966, -8.601, 0.0], [-1.655, -4.779, 8.588]], "the_16_nearest_atoms_from_the_guest_by_charge_Å": {"+2": [["O", 1.67, -0.97, 0.45], ["O", -0.01, 1.93, 0.44], ["O", -1.68, -0.96, 0.44], ["O", 0.0, 0.0, -1.99], ["O", 0.0, 0.0, 2.26], ["Ga", -0.01, 1.95, 2.52], ["Ga", -1.69, -0.97, 2.52], ["Ga", 1.69, -0.97, 2.54], ["Zn", 1.67, -2.94, -0.11], ["Zn", 1.71, 2.92, -0.08], ["Zn", 3.38, 0.03, -0.11], ["Zn", -1.67, -2.95, -0.08], ["Zn", -3.4, 0.02, -0.11], ["Zn", -1.73, 2.93, -0.11], ["In", 0.0, 1.94, -3.15], ["In", -1.68, -0.97, -3.15]]}}}, "notes": {"on all the methods": ["Charges from +2 to 0 were calculated, in a supercell of 63 atoms whose images lie 9.9 Å apart. There, at one mean-value k-point, away from Γ, VASP relaxed 15 defect structures with PBEsol, and then, with r²SCAN, the best at each charge that the defect held. A relaxation stops, often at its first step in the second functional, once it is predicted to gain under 4 meV more in the first or 8 meV in the second (16 after its first step), and that gain is counted. One that runs out of steps may have up to 50 meV left. The size correction (after Kumagai and Oba) uses a static permittivity of 9.4 to 13.0 by axis. Of the structures in PBEsol, 4 began from random distortions, at a charge of +2. Where PBEsol left other forms near the best there, the lowest few were relaxed in r²SCAN too. That stage found no clearly lower state that is counted.", "Every value leaves out spin–orbit coupling, which in r²SCAN narrows the host's gap by 0.02 eV (1%).", "The host was relaxed with its symmetry kept. On a coarser k-mesh that both codes took, VASP's gap with the supercell's PAW files differs from our DFT code's in HSE06 by −0.051 eV (−1.7%), and in DD-RSH-CAM by −0.065 eV (−1.5%). The conduction-band bottom is set by our DFT code's gap, so depths below it from VASP's cells would change by as much against VASP's own.", "DD-RSH-CAM's share of exact exchange comes from the electronic permittivity in r²SCAN, and wasn't made self-consistent. Fitted to the screening in the random-phase approximation on r²SCAN's bands, its inverse range is 1.45 Å⁻¹.", "The search can still miss a lower structure. In 91 settled defects of a random sample, twelve further random starting structures at each charge that they held lowered the least energy at some Fermi level by over 0.1 eV in 11, in r²SCAN's first supercell. The median of those falls was 0.4 eV (17% of the gap), and the largest 1.9 eV. Counting unstable charges too, 27 of 424 states fell by over 0.1 eV. This record's values include no such further random structures.", "To scale any error here, 0.1 eV is 3.3% of this crystal's gap in HSE06. The tests and other runs of ours that the methods' notes cite mostly used earlier builds of the programs."], "on r²SCAN": ["Aligned by the mean electrostatic potential, HSE06's valence-band top lies 0.96 eV below r²SCAN's, and its conduction-band bottom 0.32 eV above r²SCAN's, whose gap is 1.76 eV with the supercell's settings. Unless it is said below, a deep level stays put while those edges move, so its depth changes by that edge's shift.", "With r²SCAN, VASP also relaxed the states that are stable or nearly so in a larger supercell, of 175 atoms whose images lie 12.8 Å apart, and corrected them likewise. That changed their energies by −0.06 eV at +2. The results include those changes, while the structures are the first cell's. Any other charge takes the change of the nearest one that was repeated. Counting from the valence-band top, the first cell alone gave (+2/+1) shallow, about 0.11 eV from the conduction-band bottom by a hydrogen-like model; (+1/0) shallow, about 0.029 eV from the conduction-band bottom by a hydrogen-like model.", "The level (+2/+1) is shallow: no deeper state of its electron was found by a search that began in PBEsol, and a hydrogen-like model with a calculated band mass of 0.23 free-electron masses binds it by roughly 0.11 eV. The level (+1/0) is shallow: no deeper state of its electron was found by a search that began in PBEsol, and a hydrogen-like model with a calculated band mass of 0.23 free-electron masses binds it by roughly 0.029 eV.", "At a charge of +2, it has 5 O at 1.98 to 2.26 Å, where Zn had 4 O at 1.99 Å.", "These energies put the crystal 22 meV per atom above its competing phases of other formulas, which is within the functional's error, so it is taken as level with them, which narrows the chemical potentials' range or fixes them.", "No run was made at a negative charge, since the search stops where PBEsol shows no level of the defect's own for more electrons, so such a state isn't ruled out.", "O₂ is taken as no richer than at 1000 K and 1 bar, and all else is at 0 K. With the Fermi level less than 2.43 eV above the valence-band top its energy is below zero, so it would form until it had pushed the Fermi level back.", "HSE06 often makes so wide a gap too narrow, by a few tenths of an eV or, in the widest, by over 2 eV, so levels may lie further from one edge or both than is given, and one just inside the true gap may be missed. The edges' error also passes into the formation energies of charged states, and of those with a shallow or localised carrier.", "The chemical potentials rest on energies at 0 K in r²SCAN, by our DFT code, of the elements, the host and any competing phases, each relaxed within its symmetry and searched for lower magnetic states in small cells. Those phases were picked from lists of known and predicted crystals by earlier calculations and learned potentials' estimates, so one may have been missed. Unmeasured cells that seem to be only the host with a little of the guest weren't counted.", "Only the nearest neighbours are listed, so longer bonds may be left out."], "on HSE06": ["Our DFT code then relaxed the perfect cell and two of the defect's structures in HSE06, on the same lattice. The perfect cell's atoms moved by up to 0.01 Å, which gained 0.02 eV, and the defect's structures were given the same moves beforehand. The valence-band top and the gap of 3.06 eV are HSE06's by our DFT code for the crystal's own cell, whose atoms were relaxed likewise, but on a k-mesh and with its symmetry kept. That widened the gap by 0.03 eV.", "At each structure's end our DFT code searched for a lower electronic state, with the net spin free. The atoms were held in that search, so it can miss a state that is lower only once they have moved. For the states that count it found none more than 0.03 eV lower.", "With r²SCAN, VASP also relaxed the states that are stable or nearly so in a larger supercell, of 175 atoms whose images lie 12.8 Å apart, and corrected them likewise. That changed their energies by −0.06 eV at +2. HSE06 wasn't run in that cell, and its energies at those charges are given the same changes. Any other charge takes the change of the nearest one that was repeated.", "As the Fermi level rises through the gap, the defect's charge goes from +2 to +1, then 0. (+2/+1) is shallow: no deeper state of its electron was found, and a hydrogen-like model with a calculated band mass of 0.23 free-electron masses binds it by roughly 0.11 eV. (+1/0) is shallow: no deeper state of its electron was found, and a hydrogen-like model with a calculated band mass of 0.23 free-electron masses binds it by roughly 0.029 eV. No negative state was found to be stable in the gap.", "Counting from the valence-band top, the study from r²SCAN's energies, in HSE06's gap of 3.03 eV on r²SCAN's structure, has (+2/+1) shallow, about 0.11 eV from the conduction-band bottom by a hydrogen-like model; (+1/0) shallow, about 0.029 eV from the conduction-band bottom by a hydrogen-like model.", "At a charge of +2, it has 5 O at 1.97 to 2.26 Å, where Zn had 4 O at 1.99 Å.", "The defect's own relaxation in HSE06 gained 0.03 eV at +2 and 0.03 eV at +1.", "No run was made at a negative charge, since the search stops where PBEsol shows no level of the defect's own for more electrons, so such a state isn't ruled out.", "A shallow level's depth isn't the hybrid's own, since the model takes the mass and permittivity that the study in r²SCAN used. HSE06 often makes so wide a gap too narrow, by a few tenths of an eV or, in the widest, by over 2 eV, so levels may lie further from one edge or both than is given, and one just inside the true gap may be missed.", "Only the nearest neighbours are listed, so longer bonds may be left out."], "on DD-RSH-CAM": ["Our DFT code then relaxed the perfect cell and two of the defect's structures in DD-RSH-CAM, on the same lattice. The perfect cell's atoms moved by up to 0.02 Å, which gained 0.06 eV, and the defect's structures were given the same moves beforehand. The valence-band top and the gap of 4.49 eV are DD-RSH-CAM's by our DFT code for the crystal's own cell, whose atoms were relaxed likewise, but on a k-mesh and with its symmetry kept. That widened the gap by 0.06 eV. DD-RSH-CAM's share of exact exchange falls from 100% at short range to 24% at long range, which is the inverse of the crystal's electronic permittivity, and is half way between at 0.3 Å.", "At each structure's end our DFT code searched for a lower electronic state, with the net spin free. The atoms were held in that search, so it can miss a state that is lower only once they have moved. For the states that count it found none more than 0.03 eV lower.", "With r²SCAN, VASP also relaxed the states that are stable or nearly so in a larger supercell, of 175 atoms whose images lie 12.8 Å apart, and corrected them likewise. That changed their energies by −0.06 eV at +2. DD-RSH-CAM wasn't run in that cell, and its energies at those charges are given the same changes. Any other charge takes the change of the nearest one that was repeated.", "Its levels in DD-RSH-CAM aren't settled, since at a charge of +1 a carrier has a wide orbital, which in so small a cell gains up to 0.5 eV too much by exchange with itself.", "Counting from the valence-band top, the study from r²SCAN's energies, in HSE06's gap of 3.0 eV, has (+2/+1) shallow, about 0.11 eV from the conduction-band bottom by a hydrogen-like model; (+1/0) shallow, about 0.029 eV from the conduction-band bottom by a hydrogen-like model.", "These further numbers aren't settled. By DD-RSH-CAM's own states, at +2 and +1, (+2/+1) lies 0.21 eV below the conduction-band bottom. The energy of so spread an electron depends on the cell. At its one k-point, the perfect crystal's lowest empty level lies 1.03 eV above the conduction-band bottom, and the electron gains up to 0.48 eV by exchange with itself."]}, "run_times": ["HSE06 single point, with a search for lower states, in our DFT code (63 atoms): 171 s on 8 vCPUs (AMD EPYC).", "HSE06 relaxation, with a search for lower states, in our DFT code (63 atoms): 124 s on 8 vCPUs (AMD EPYC).", "HSE06 band edges of the host in our DFT code (7 atoms): 11 s on 16 vCPUs (AMD EPYC).", "HSE06 relaxation of the host's own cell in our DFT code (7 atoms): 36 s on 8 vCPUs (AMD EPYC).", "HSE06 band edges of the host in our DFT code (7 atoms): 19 s on 8 vCPUs (AMD EPYC).", "HSE06 relaxation, with a search for lower states, in our DFT code, 2 runs (63 atoms): 16 to 18 s each on one H100.", "DD-RSH-CAM single point, with a search for lower states, in our DFT code (63 atoms): 296 s on 8 vCPUs (AMD EPYC).", "DD-RSH-CAM relaxation, with a search for lower states, in our DFT code (63 atoms): 214 s on 8 vCPUs (AMD EPYC).", "DD-RSH-CAM band edges of the host in our DFT code (7 atoms): 19 s on 16 vCPUs (AMD EPYC).", "DD-RSH-CAM relaxation of the host's own cell in our DFT code (7 atoms): 60 s on 8 vCPUs (AMD EPYC).", "DD-RSH-CAM band edges of the host in our DFT code (7 atoms): 63 s on 8 vCPUs (Intel Xeon).", "DD-RSH-CAM relaxation, with a search for lower states, in our DFT code, 2 runs (63 atoms): 22 to 32 s each on one H200.", "HSE06 single point of a reference in our DFT code, 2 runs (2 atoms): 22 to 28 s each on 8 vCPUs (AMD EPYC).", "r²SCAN single point, with a search for lower states, in our DFT code, 2 runs (63 atoms): 26 to 30 s each on 8 vCPUs (AMD EPYC).", "r²SCAN single point of a reference in our DFT code, 2 runs (2 atoms): 3 to 6 s each on 8 vCPUs (AMD EPYC)."]}